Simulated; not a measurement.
{"formula": "VPd5Al", "space_group": "P4/mmm", "property": "magnetocrystalline anisotropy and orbital moments", "method": {"name": "r²SCAN with spin–orbit coupling, in the projected form, by second variation, summed by tetrahedra", "program": "dft", "known_error": "On 20 ferromagnetic metals in our tests, given their measured structures and orders, it had the measured easy direction for 16 and the anisotropy constant within a factor of two for 10, but another order can reverse its sign. r²SCAN has no unique form for spins that can tilt. On 60 random magnets with small cells, in the DFT code but with smearing, older PAW data and coarser k-meshes, the spin–orbit part in its multicollinear form, which we trust less, differed from the projected form's by a median of 21%, and had the other sign for 6. In the projected form, second variation came within 10% of self-consistent runs for 56 of the 58 of those that had both."}, "notes": ["In the calculated order, spins are opposed in all of the V–V pairs at 3.94 Å and in none at 5.57 Å. The real crystal's pattern can be another.", "The anisotropy is for 0 K, and includes the dipolar energy. We haven't tested the orbital moments against measurements.", "The remaining notes are on the crystal's structure and ground state.", "r²SCAN can give a metal moments that are too large, or that the real one lacks, and can choose the wrong order."], "caution": "Some of these results are doubtful; see the notes after them.", "values": {"anisotropy_constant_MJ_per_m3": 0.0082, "anisotropy_energy_meV_per_magnetic_atom": 0.0054, "easy_axis": "c", "direction_is_clear_of_the_k_point_error": false, "orbital_moments_μB": {"spins along c": {"V": 0.011}, "spins along a": {"V": 0.012}}}, "structure": {"cell": {"a": 3.941, "c": 6.828}, "sites": [["V", "1a", 0, 0, 0], ["Pd", "1c", 0.5, 0.5, 0], ["Pd", "4i", 0, 0.5, 0.277], ["Al", "1d", 0.5, 0.5, 0.5]], "relaxed_in": "r²SCAN", "starting_structure": "a calculated one from the Alexandria database"}, "ground_state": {"method": "r²SCAN", "program": "dft", "energy_above_hull_meV_per_atom": 50, "magnetic_order": "antiferromagnetic"}, "notes_on_the_results": {"notes": ["Spin–orbit coupling is added to the collinear state by second variation. In r²SCAN the spin moments within atomic spheres are V ±1.65 μB.", "The easy axis comes out as c. Spins at right angles to it, along a, cost 0.0054 meV per magnetic atom more, so K = 0.0082 MJ/m³, to within about 0.0126 from the k-points and how they are summed. K is too near its error, so which direction is easier isn't settled.", "In meV per magnetic atom, the energy along a less that along c is made of +0.0017 from spin–orbit coupling in second variation with smearing, −0.0019 from removing the smearing and +0.0056 from the dipolar fields between the atoms (without a sample's shape). Half the change in each element's spin–orbit energy is V +0.0177, Pd −0.0110, Al +0.0019. That splits what two elements cause together equally between them, and would add up to the first part if second order were exact. Here the shares add up to +0.0085, which is far from it, so they are at best a rough guide to which element causes the anisotropy.", "Orbital moments are means over a site's atoms, projected on orthogonalised (Löwdin) atomic orbitals, in second variation, and positive where parallel to the atom's spin.", "The elements' parts add up to far more than the first part, as second order isn't enough, so second variation may be far off a self-consistent result.", "The dipolar part is summed over the spin density of the run without spin–orbit coupling. It leaves out each atom's field on itself, taking an atom to be all the points that lie nearest to it. With touching spheres as the atoms, it would be +0.0055 meV per magnetic atom, in place of +0.0056.", "In its projected form, r²SCAN sees the spin density only along the direction that is being tested, so a tilt of the spins away from that direction has no exchange field.", "By the DFT code's own check, second variation's spin–orbit part may be off even in sign, through terms of higher order in the coupling or too coarse a k-mesh.", "The finest k-mesh has 1,728 points. The directions' energies are summed on it by tetrahedra, which have no smearing but converge more slowly with the k-mesh. The density, the spin and orbital moments and the elements' shares have a Gaussian smearing of 0.1 eV. The PAW data and the cutoff, of 429 eV, are the defaults of the DFT code."]}, "run_times": {"this_property": ["r²SCAN single point (14 atoms, 216 k-points, spin-polarised): 29 s on 4 vCPUs (Intel Xeon).", "NumPy and SciPy, dipolar sum over the spin density: 9 s on 4 vCPUs (Intel Xeon).", "r²SCAN single point with force-theorem magnetic anisotropy, continued from the converged state (14 atoms, 216 k-points, 1,728-point k-mesh for the non-self-consistent bands, spin-polarised): 4.8 min on 4 vCPUs (Intel Xeon).", "Together these used 22 vCPU-minutes."]}}